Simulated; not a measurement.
{"formula": "Be3Al2Si6O18", "space_group": "P6/mcc", "property": "the electronic and static permittivities, Born charges and optical vibrations at Γ", "method": {"name": "the dielectric response, starting from the crystal as relaxed in r²SCAN+D4", "program": "our DFT code", "run_in": "r²SCAN+D4", "as_run": ["Our DFT code calculated the response to a field by perturbation theory in r²SCAN, and the vibrations at Γ from displacements in r²SCAN+D4, for the relaxed crystal."], "by_quantity": ["birefringence: r²SCAN, of the electrons alone, at long wavelengths; in size", "electronic permittivity: r²SCAN", "refractive index: r²SCAN, of the electrons alone, at long wavelengths"], "in_general": "Perturbation theory gives the electronic permittivity and, except in most magnets, the Born charges. Where it can't take the ground state's functional, another stands in. Harmonic vibrations give the ions' part. Against measurements, r²SCAN's electronic permittivity was typically 5% off (HSE06's 2%), at worst 31% high or 66% low, and the top frequency 3%. Across 120 crystals, r²SCAN's static permittivity was typically 4% off below 20, and 21% above. Our DFT code gives the electrons' response and force constants. A repeat uses VASP. Our own scripts take slopes where runs give only forces or Berry phases, impose symmetry and sum rules, find the modes, and apply Gonze and Lee's formulas."}, "notes": ["Our DFT code calculated the response to a field by perturbation theory in r²SCAN, and the vibrations at Γ from displacements in r²SCAN+D4, for the relaxed crystal."], "values": {"electronic_permittivity": "2.42 (in r²SCAN)", "static_permittivity": 5.2, "refractive_index": "1.555 (in r²SCAN)", "birefringence": "0.002 (in r²SCAN)", "lowest_optical_vibration_at_Γ_in_cm⁻¹": 129, "highest_vibration_at_Γ_without_the_longitudinal_shift_in_cm⁻¹": 1265, "highest_vibration_at_Γ_with_the_longitudinal_shift_in_cm⁻¹": 1303}, "structure": {"cell": {"a": 9.202, "c": 9.197}, "sites": [["Be", "6f", 0.5, 0, 0.25], ["Al", "4c", "1/3", "2/3", 0.25], ["Si", "12l", 0.1158, 0.3882, 0], ["O", "12l", 0.0738, 0.7632, 0], ["O", "24m", 0.1453, 0.4991, 0.1455]], "relaxed_in": "r²SCAN+D4", "starting_structure": "a measured one from the Crystallography Open Database"}, "notes_on_the_results": {"notes": ["Electronic permittivity ε∞, with the ions held: 2.42 in the plane of a and b and 2.42 along c, with a mean of 2.42. Well below the gap and above the vibrations, the mean gives a refractive index of 1.555, and the birefringence is 0.002, with the lower index for a field along c.", "Born charges in e, as means over directions: Be +1.89 (principal values +1.29, +2.14 and +2.22), Al +3.02, Si +3.36 (principal values +3.03, +3.11 and +3.95), O1 −1.78 (principal values −3.22, −1.06 and −1.05), O2 −1.77 (principal values −2.38, −1.81 and −1.10).", "Static permittivity, with the ions free and the cell held: 5.16 in the plane of a and b and 5.39 along c, with a mean of 5.24. Of the 2.82 that the ions add to the mean, 0.62 comes from the vibration at 487 cm⁻¹ (kinetic energy 65% O, 18% Si and 15% Al), 0.33 from that at 516 cm⁻¹ (66% O, 20% Al and 11% Si) and 0.27 from that at 423 cm⁻¹ (68% O, 18% Be and 11% Si). The lowest vibration that adds 0.1 or more is at 365 cm⁻¹ (70% Al and 23% O), and adds 0.24. The polar vibrations' mean frequency, weighted by what each adds and taken over inverse squares, is 503 cm⁻¹. That leaves out those under 258 cm⁻¹, which together add only 0.06.", "Optical vibrations at Γ, without the longitudinal shift, run from 129 to 1265 cm⁻¹, and number 171. The lowest one's kinetic energy is 81% O and 10% Al, and the highest one's 80% O and 16% Si. With the field that a long polar wave brings, the highest frequency in any direction is 1303 cm⁻¹, and that vibration's kinetic energy is 71% O and 27% Si."]}, "run_times": {"this_calculation": ["Our DFT code, r²SCAN+D4 finite-difference Γ-point phonons with their ground state (58 atoms, 3×3×3 k-mesh): 9.8 min on 16 vCPUs (Intel Xeon).", "Our DFT code, r²SCAN DFPT permittivity and Born charges with their ground state (58 atoms, 3×3×3 k-mesh): 4.1 min on 16 vCPUs (Intel Xeon).", "Together these used 3.7 vCPU-hours."]}}